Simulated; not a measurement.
{"formula": "C5H5ClN2", "space_group": "P2_1/c", "property": "spin–orbit splittings at the band edges", "method": {"name": "r²SCAN with spin–orbit coupling", "program": "dft", "known_error": "In our tests on 11 semiconductors with no atom heavier than tellurium, r²SCAN's split-off energies were typically 5% under the measured ones (in Carrier and Wei, arXiv:cond-mat/0403409), while its gaps are usually too narrow, and its spin splittings have had only one test against measurement (Sakano et al., arXiv:1205.3005)."}, "notes": ["The bands, and so the gap, were made self-consistent with spin–orbit coupling, with no atom moved.", "The crystal has an inversion, which with time reversal keeps every level twofold, so no band's spins are split.", "Coordinates of k are in the reciprocal axes of the conventional cell.", "The remaining notes are on the crystal's structure and ground state.", "In a crystal of molecules, the gap in r²SCAN+rVV10 was typically 35 to 45% narrower than by G₀W₀ in our tests."], "caution": "The crystal's structure or ground state is in some doubt; see the notes after the results.", "values": {"r²SCAN_gap_without_the_coupling_eV": 3.16, "r²SCAN_gap_with_the_coupling_eV": 3.16, "valence_top_at": "Γ", "conduction_bottom_at": "near k = (0.17, 0.25, −0.08)", "valence_spin_splitting_meV": 0, "valence_spin_splitting_coefficient_α_eV_Å": 0, "conduction_spin_splitting_meV": 0, "conduction_spin_splitting_coefficient_α_eV_Å": 0}, "structure": {"cell": {"a": 6.52, "b": 7.435, "c": 11.988, "beta": 107.66}, "sites": [["C", "4e", 0.0185, 0.1279, 0.2549], ["C", "4e", 0.065, 0.6406, 0.366], ["C", "4e", 0.057, 0.2207, 0.0713], ["C", "4e", 0.2629, 0.2116, 0.6294], ["C", "4e", 0.3272, 0.2309, 0.7521], ["H", "4e", -0.0029, 0.2315, 0.9767], ["H", "4e", 0.0703, 0.5656, 0.1923], ["H", "4e", 0.2235, 0.5872, 0.4105], ["H", "4e", 0.3454, 0.1512, 0.4829], ["H", "4e", 0.5425, 0.1078, 0.6145], ["N", "4e", 0.2135, 0.1925, 0.3124], ["N", "4e", 0.386, 0.1297, 0.5711], ["Cl", "4e", 0.4207, 0.6478, 0.6681]], "relaxed_in": "r²SCAN+rVV10", "starting_structure": "a measured one from the Crystallography Open Database"}, "ground_state": {"method": "r²SCAN+rVV10", "program": "dft", "energy_above_hull_meV_per_atom": 284, "magnetic_order": "none"}, "notes_on_the_results": {"notes": ["Without the coupling, neither edge is a threefold level that lies clear of the other bands, so no split-off energy is given.", "The remaining notes are on the crystal's structure and ground state.", "Its volume ends 8% smaller and its cell's b ends 7% shorter than in the measured structure from which it began. The calculation leaves out thermal and zero-point expansion.", "Another structure of this formula, a measured one (COD 2230214) in space group P2_1/c too, made of separate C₅H₅N₂Cl molecules whose atoms are bonded differently, lies 8 meV per atom below the crystal."]}, "run_times": {"this_property": ["r²SCAN single point, 2 runs (52 atoms): 10 s (24 k-points) and 10 s (72 k-points) on 16 vCPUs.", "r²SCAN single point with band energies, 3 runs (52 atoms, 24 k-points): from 7 s (bands at 29 k-points) to 22 s (bands at 75 k-points) on 16 vCPUs, summing to 44 s.", "r²SCAN+SOC single point with band energies (52 atoms, 24 k-points, with a search for the band edges over many further k-points): 43 s on 16 vCPUs (Intel Xeon).", "Together these used 29 vCPU-minutes."]}}